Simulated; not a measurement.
{"formula": "Y2Zr2O7", "space_group": "C2/m", "property": "infrared spectrum", "method": {"name": "r²SCAN, from the harmonic vibrations at Γ and the Born charges", "program": "dft", "known_error": "In our tests of r²SCAN on 200 measured infrared and Raman lines of 41 crystals, half of the frequencies were within 1.6% and nine in ten within 7%, soft ones worst, but no intensity was compared with a measurement."}, "notes": ["By symmetry, the optical modes are 8Ag + 7Bg, seen in Raman spectra alone; and 6Au + 9Bu, seen in infrared spectra alone.", "Only a few kinds of bond are examined in naming a mode's motion, so it may also stretch others.", "The lines are at their harmonic, transverse frequencies. Stability away from Γ wasn't calculated. Intensities are areas, averaged over directions and for a mole of the formula as it's written. A relative one has the largest as 100, and is null where symmetry forbids the line. Brackets give the direction of the field that is absorbed. Only the main shares of the kinetic energy are given.", "The remaining notes are on the crystal's structure and ground state.", "The gap in r²SCAN is typically 20 to 30% too narrow, by our tests."], "caution": "The crystal's structure or ground state is in some doubt; see the notes after the results.", "structure": {"cell": {"a": 6.941, "b": 9.44, "c": 5.564, "beta": 99.84}, "sites": [["Y", "4g", 0, 0.3087, 0], ["Zr", "4i", 0.2569, 0, 0.4007], ["O", "2c", 0, 0, 0.5], ["O", "4i", 0.442, 0, 0.7315], ["O", "8j", 0.2328, 0.1742, 0.2009]], "relaxed_in": "r²SCAN", "starting_structure": "a calculated one from the Materials Project"}, "values": {"infrared_active_lines": 15, "strongest_line_cm-1": 505, "its_intensity_km_per_mol": 2314, "total_intensity_km_per_mol": 11533, "highest_polar_longitudinal_frequency_cm-1": 910, "lines": [{"frequency_cm-1": 72, "symmetry": "Bg", "relative_intensity": null, "raman_active": true, "kinetic_energy": "O 56%, Zr 42%"}, {"frequency_cm-1": 118, "symmetry": "Bu (⊥ b)", "relative_intensity": 4, "raman_active": false, "kinetic_energy": "O 78%, Y 16%"}, {"frequency_cm-1": 128, "symmetry": "Au (∥ b)", "relative_intensity": 4, "raman_active": false, "kinetic_energy": "O 85%"}, {"frequency_cm-1": 151, "symmetry": "Bg", "relative_intensity": null, "raman_active": true, "kinetic_energy": "Y 93%"}, {"frequency_cm-1": 158, "symmetry": "Bu (⊥ b)", "relative_intensity": 1, "raman_active": false, "kinetic_energy": "Zr 46%, Y 38%, O 16%"}, {"frequency_cm-1": 169, "symmetry": "Ag", "relative_intensity": null, "raman_active": true, "kinetic_energy": "Y 47%, Zr 35%, O 19%"}, {"frequency_cm-1": 191, "symmetry": "Au (∥ b)", "relative_intensity": 2, "raman_active": false, "kinetic_energy": "O 96%"}, {"frequency_cm-1": 191, "symmetry": "Bg", "relative_intensity": null, "raman_active": true, "kinetic_energy": "Y 63%, O 25%"}, {"frequency_cm-1": 218, "symmetry": "Bu (⊥ b)", "relative_intensity": 5, "raman_active": false, "kinetic_energy": "O 83%, Zr 17%"}, {"frequency_cm-1": 233, "symmetry": "Ag", "relative_intensity": null, "raman_active": true, "kinetic_energy": "Zr 46%, Y 40%"}, {"frequency_cm-1": 248, "symmetry": "Au (∥ b)", "relative_intensity": 4, "raman_active": false, "kinetic_energy": "Y 42%, Zr 37%, O 21%"}, {"frequency_cm-1": 275, "symmetry": "Bu (⊥ b)", "relative_intensity": 39, "raman_active": false, "kinetic_energy": "Y 47%, O 40%"}, {"frequency_cm-1": 278, "symmetry": "Ag", "relative_intensity": null, "raman_active": true, "kinetic_energy": "O 75%, Zr 22%"}, {"frequency_cm-1": 300, "symmetry": "Bg", "relative_intensity": null, "raman_active": true, "kinetic_energy": "O 58%, Zr 24%, Y 18%"}, {"frequency_cm-1": 319, "symmetry": "Ag", "relative_intensity": null, "raman_active": true, "kinetic_energy": "Zr 58%, O 38%", "motion": "stretches Zr–O"}, {"frequency_cm-1": 326, "symmetry": "Au (∥ b)", "relative_intensity": 20, "raman_active": false, "kinetic_energy": "O 94%"}, {"frequency_cm-1": 330, "symmetry": "Bu (⊥ b)", "relative_intensity": 54, "raman_active": false, "kinetic_energy": "O 72%, Y 18%", "motion": "stretches Zr–O"}, {"frequency_cm-1": 334, "symmetry": "Bg", "relative_intensity": null, "raman_active": true, "kinetic_energy": "O 71%, Y 20%"}, {"frequency_cm-1": 343, "symmetry": "Ag", "relative_intensity": null, "raman_active": true, "kinetic_energy": "O 75%, Zr 19%"}, {"frequency_cm-1": 372, "symmetry": "Bu (⊥ b)", "relative_intensity": 49, "raman_active": false, "kinetic_energy": "O 92%"}, {"frequency_cm-1": 398, "symmetry": "Bg", "relative_intensity": null, "raman_active": true, "kinetic_energy": "O 96%"}, {"frequency_cm-1": 445, "symmetry": "Ag", "relative_intensity": null, "raman_active": true, "kinetic_energy": "O 90%"}, {"frequency_cm-1": 487, "symmetry": "Au (∥ b)", "relative_intensity": 46, "raman_active": false, "kinetic_energy": "O 88%"}, {"frequency_cm-1": 505, "symmetry": "Bu (⊥ b)", "relative_intensity": 100, "raman_active": false, "kinetic_energy": "O 79%, Zr 21%", "motion": "stretches Zr–O"}, {"frequency_cm-1": 580, "symmetry": "Ag", "relative_intensity": null, "raman_active": true, "kinetic_energy": "O 92%", "motion": "stretches Zr–O"}, {"frequency_cm-1": 606, "symmetry": "Bu (⊥ b)", "relative_intensity": 51, "raman_active": false, "kinetic_energy": "O 94%", "motion": "stretches Zr–O"}, {"frequency_cm-1": 608, "symmetry": "Au (∥ b)", "relative_intensity": 74, "raman_active": false, "kinetic_energy": "O 93%", "motion": "stretches Zr–O"}, {"frequency_cm-1": 646, "symmetry": "Bg", "relative_intensity": null, "raman_active": true, "kinetic_energy": "O 88%", "motion": "stretches Zr–O"}, {"frequency_cm-1": 752, "symmetry": "Ag", "relative_intensity": null, "raman_active": true, "kinetic_energy": "O 98%", "motion": "stretches Zr–O"}, {"frequency_cm-1": 833, "symmetry": "Bu (⊥ b)", "relative_intensity": 45, "raman_active": false, "kinetic_energy": "O 98%", "motion": "stretches Zr–O"}]}, "ground_state": {"method": "r²SCAN", "program": "dft", "energy_above_hull_meV_per_atom": 127, "magnetic_order": "none"}, "notes_on_the_results": {"notes": ["The Born charges, as means over directions and each element's atoms, are 3.79 for Y, 4.57 for Zr and −2.39 for O. A line's dipole needn't follow from the mean Born charges, since their principal values run from −5.59 to −1.02 for O.", "The remaining notes are on the crystal's structure and ground state.", "Another structure of this formula, one from the Materials Project in space group Fd-3m, lies 73 meV per atom below the crystal."]}, "run_times": {"this_property": ["r²SCAN DFPT Γ-point phonons, permittivity and Born charges with their ground state (11 atoms, 60 k-points, further k-points of its own for the field's response): 27 s on 16 vCPUs (Intel Xeon)."]}}